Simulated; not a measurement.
{"formula": "Fe4Ni5Pt", "space_group": "C2/m", "property": "magnetocrystalline anisotropy and orbital moments", "method": {"name": "r²SCAN with spin–orbit coupling, in the projected form, by second variation, summed by tetrahedra, without the spins' canting", "program": "dft", "known_error": "On 20 ferromagnetic metals in our tests, given their measured structures and orders, it had the measured easy direction for 16 and the anisotropy constant within a factor of two for 10, but another order can reverse its sign. r²SCAN has no unique form for spins that can tilt. On 60 random magnets with small cells, in the DFT code but with smearing, older PAW data and coarser k-meshes, the spin–orbit part in its multicollinear form, which we trust less, differed from the projected form's by a median of 21%, and had the other sign for 6."}, "notes": ["The anisotropy field is 2K/M, the magnetic hardness is √(K/μ₀M²), and the bound on the energy product is for a coercivity as large as that field.", "With so heavy an element, second variation can be a third off a self-consistent result.", "The anisotropy is for 0 K, and includes the dipolar energy. We haven't tested the orbital moments against measurements.", "An element's sites are numbered as they come in the structure.", "The remaining notes are on the crystal's structure and ground state.", "r²SCAN puts the magnetic metals Cr, Fe and Co too low in energy beside many of their compounds, so one that has been made can seem unstable, most of all where that element is among its competing phases.", "r²SCAN can give a metal moments that are too large, or that the real one lacks, and can choose the wrong order."], "values": {"anisotropy_constant_MJ_per_m3": 2.57, "anisotropy_energy_meV_per_magnetic_atom": 0.21, "easy_axis": "[−0.04 0 1]", "hard_axis": "[403]", "direction_is_clear_of_the_k_point_error": true, "anisotropy_field_T": 4.1, "magnetic_hardness_parameter": 1.13, "bound_on_the_energy_product_kJ_per_m3": 502, "spin_magnetisation_T": 1.59, "orbital_moments_μB": {"spins along [−0.04 0 1]": {"Fe1": 0.055, "Fe2": 0.058, "Ni1": 0.06, "Ni2": 0.045, "Ni3": 0.04, "Pt": 0.082}, "spins along b": {"Fe1": 0.05, "Fe2": 0.058, "Ni1": 0.041, "Ni2": 0.045, "Ni3": 0.043, "Pt": 0.086}}}, "structure": {"cell": {"a": 12.998, "b": 3.577, "c": 5.103, "beta": 101.46}, "sites": [["Fe", "4i", 0.2051, 0, 0.6007], ["Fe", "4i", 0.3954, 0, 0.1856], ["Ni", "2a", 0, 0, 0], ["Ni", "4i", 0.1991, 0, 0.0983], ["Ni", "4i", 0.398, 0, 0.7087], ["Pt", "2c", 0, 0, 0.5]], "relaxed_in": "r²SCAN", "starting_structure": "a calculated one from the Alexandria database"}, "ground_state": {"method": "r²SCAN", "program": "dft", "energy_above_hull_meV_per_atom": 20, "magnetic_order": "ferromagnetic"}, "notes_on_the_results": {"notes": ["Spin–orbit coupling is added to the collinear state by second variation. In r²SCAN the spin moments within atomic spheres are Fe1 2.97, Fe2 3.13, Ni1 0.86, Ni2 0.82, Ni3 0.81, Pt 0.36 μB. The magnetic atoms are taken to be those of Fe1, Fe2, Ni1, Ni2 and Ni3.", "The easiest direction is [−0.04 0 1]. Spins along b cost 0.207 meV per magnetic atom more, and along [403], the hardest, 0.232. The barrier between the first two is K = 2.57 MJ/m³, to within about 0.08 from the k-points and how they are summed.", "In meV per magnetic atom, the energy along b less that along [−0.04 0 1] is made of +0.212 from spin–orbit coupling in second variation with smearing, −0.001 from removing the smearing and −0.004 from the dipolar fields between the atoms (without a sample's shape). Half the change in each element's spin–orbit energy is Fe +0.042, Ni −0.052, Pt +0.211. That splits what two elements cause together equally between them, and would add up to the first part if second order were exact.", "Orbital moments are means over a site's atoms, projected on orthogonalised (Löwdin) atomic orbitals, in second variation, and positive where parallel to the atom's spin.", "The dipolar part is summed over the spin density of the run without spin–orbit coupling. It leaves out each atom's field on itself, taking an atom to be all the points that lie nearest to it.", "In its projected form, r²SCAN sees the spin density only along the direction that is being tested, so a tilt of the spins away from that direction has no exchange field. Symmetry lets the spins cant when they lie along some of these directions. The projected form leaves out the energy of that canting, which can exceed the whole anisotropy, and reverse its sign.", "The finest k-mesh has 3,072 points. The directions' energies are summed on it by tetrahedra, which have no smearing but converge more slowly with the k-mesh. The density, the spin and orbital moments and the elements' shares have a Gaussian smearing of 0.1 eV. The PAW data and the cutoff, of 627 eV, are the defaults of the DFT code."]}, "run_times": {"this_property": ["r²SCAN single point (10 atoms, 384 k-points, spin-polarised): 39 s on 8 vCPUs (Intel Xeon).", "NumPy and SciPy, dipolar sum over the spin density: 4 s on 8 vCPUs (Intel Xeon).", "r²SCAN single point with force-theorem magnetic anisotropy, continued from the converged state (10 atoms, 384 k-points, 3,072-point k-mesh for the non-self-consistent bands, spin-polarised): 6.9 min on 8 vCPUs (Intel Xeon).", "Together these used 61 vCPU-minutes."]}}